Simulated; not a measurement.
{"formula": "CrTiO4", "space_group": "P2_1/c", "property": "plasma frequency and Fermi velocity", "method": {"name": "r²SCAN+U (U = 1 eV on Cr and 1.4 eV on Ti)", "program": "The DFT code and BoltzTraP2 26.3.1", "known_error": "In our tests on 28 metals, its plasma frequencies missed the measured ones by 13% in the median and were mostly too high, most of all in the magnets Fe and FeSn, at 1.7 and 2.6 times the measured."}, "notes": ["BoltzTraP2 interpolated the bands from 3626 irreducible k-points. The sums over the Fermi surface are at 300 K, without spin–orbit coupling. The plasma frequency is Drude's, unscreened. All electrons are taken to have one mean free path λ, which isn't calculated. Correlations that make electrons heavier are left out.", "These figures depend on the U, and this method can leave a real Mott insulator metallic.", "These are the figures of the magnetic order that is given, and can change much with that order.", "The remaining notes are on the crystal's structure and ground state.", "r²SCAN+U can choose the wrong magnetic order, or give one to a crystal that really has none."], "caution": "Some of these results are doubtful; see the notes after them.", "values": {"plasma_frequency_eV": 0.59, "rms_fermi_velocity_1e5_m_per_s": 1.53, "resistivity_times_mean_free_path_1e-16_ohm_m2": 242, "lowest_plasma_frequency_eV": 0.34, "highest_plasma_frequency_eV": 0.79, "resistivity_times_mean_free_path_along_best_axis_1e-16_ohm_m2": 149, "resistivity_times_mean_free_path_along_worst_axis_1e-16_ohm_m2": 656, "spin_polarisation_of_current_percent": 100}, "structure": {"cell": {"a": 5.387, "b": 4.504, "c": 5.369, "beta": 113.5}, "sites": [["Cr", "2a", 0, 0, 0], ["Ti", "2d", 0.5, 0, 0.5], ["O", "4e", 0.1459, 0.2048, 0.3473], ["O", "4e", 0.3452, 0.6932, 0.649]], "relaxed_in": "r²SCAN+U (U = 1 eV on Cr and 1.4 eV on Ti)", "starting_structure": "a calculated one from the Alexandria database"}, "ground_state": {"method": "r²SCAN+U", "program": "dft", "energy_above_hull_meV_per_atom": 50, "magnetic_order": "ferromagnetic"}, "notes_on_the_results": {"notes": ["The plasma frequency is 0.79 eV at 4° from [10−1], 0.55 along b and 0.34 at 4° from [101], with a root mean square of 0.59.", "The resistivity times λ is 149 × 10⁻¹⁶ Ω m² at 4° from [10−1], 239 along b and 656 at 4° from [101], with a harmonic mean of 242.", "The mean plasma frequency is 0.59 eV for the majority spin and 0.00 eV for the minority spin, which add in squares. In these sums the two spins have 0.06 and 0.00 states per eV and atom. With one relaxation time, the current's spin polarisation is 100%, in favour of the majority spin.", "In this method it has few carriers, whose number rests on a slight overlap of the bands, so these figures are only rough.", "The remaining notes are on the crystal's structure and ground state.", "The crystal comes out as a metal with its U, which suits insulators: a U favours moments, and an order of charges or orbitals that would open a gap can be missed."]}, "run_times": {"this_property": ["r²SCAN+U single point with band energies, 13 runs (12 atoms, 768 k-points, spin-polarised): from 20 s to 37 s (both of those: bands at 604 k-points) on 16 vCPUs (AMD EPYC), summing to 6.7 min.", "BoltzTraP2, band interpolation and Boltzmann transport, 3 runs (12 atoms, 6 bands): from 3 s (185 irreducible k-points) to 8 s (1,314 irreducible k-points) on 4 vCPUs (AMD EPYC), summing to 15 s.", "BoltzTraP2, band interpolation and Boltzmann transport (12 atoms, 6 bands, 3,626 irreducible k-points): 34 s on 32 vCPUs (Intel Xeon).", "Together these used 2.1 vCPU-hours."]}}